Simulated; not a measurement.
{"formula": "SrO2", "space_group": "I4/mmm", "property": "electric field gradients and quadrupole couplings", "method": {"name": "r²SCAN", "program": "dft", "known_error": "In our tests on 74 crystals, 83 quadrupole couplings of various elements lay typically 10% from the measured ones, and within 25% four times in five, though small ones can be far off."}, "notes": ["The gradients are for atoms at rest. Vzz is the tensor's principal value of largest size. A coupling is the size of eQVzz/h, for the isotope's tabulated quadrupole moment Q (Stone, IAEA, INDC(NDS)-0833, 2021).", "The remaining notes are on the crystal's structure and ground state.", "A real form can lie above another if it is made at high pressure or temperature. DFT can also misrank two forms, as r²SCAN puts rutile above anatase, and hcp Co above bcc.", "The gap in r²SCAN is typically 20 to 30% too narrow, by our tests."], "structure": {"cell": {"a": 3.538, "c": 6.674}, "sites": [["Sr", "2a", 0, 0, 0], ["O", "4e", 0, 0, 0.3885]], "relaxed_in": "r²SCAN", "starting_structure": "a measured one from the Crystallography Open Database"}, "values": {"sites": {"Sr": {"Vzz_1e21_V_per_m2": 0.23, "asymmetry": 0.0, "isotope": "87Sr", "quadrupole_coupling_size_MHz": 1.69, "highest_NQR_line_MHz": 0.281}, "O": {"Vzz_1e21_V_per_m2": 30.0, "asymmetry": 0.0, "Vzz_axis": "along c (towards a neighbouring O)", "isotope": "17O", "quadrupole_coupling_size_MHz": 18.6, "highest_NQR_line_MHz": 5.57}}}, "ground_state": {"method": "r²SCAN", "program": "dft", "energy_above_hull_meV_per_atom": 9, "magnetic_order": "none"}, "notes_on_the_results": {"notes": ["By Löwdin's projections, O's p orbital along the axis of Vzz holds 1.04 electrons, and the two across it 1.81 each on average. These counts move charge from anions to cations, so they compare only between sites with like neighbours, and to about 0.03 electron. They can explain a change of tens of percent in a gradient, but no smaller one.", "The remaining notes are on the crystal's structure and ground state.", "The crystal lies 9 meV per atom above another structure of this formula, one from OQMD in space group C2/c."]}, "run_times": {"this_property": ["r²SCAN single point with electric field gradients (3 atoms, 864 k-points): 2 s on 4 vCPUs (AMD EPYC).", "r²SCAN single point (3 atoms, 864 k-points): 2 s on 4 vCPUs (AMD EPYC).", "Together these used 16 vCPU-seconds."]}}